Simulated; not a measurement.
{"formula": "MoSbOF9", "space_group": "P2_1/c", "property": "surface energy and band edges", "of": {"face": "(0 0 1)", "termination": "half a plane of F, with half a plane of F at 0.22 Å and O at 0.64 Å beneath it as cut"}, "method": {"name": "r²SCAN+rVV10 on a slab, with HSE06 for the band edges that are marked so", "program": "dft", "known_error": "In our tests on ten faces, ionisation energies were on average 0.4 eV off in HSE06 and 0.8 in r²SCAN, and up to 1.1 and 1.7 too low (MgO), and seven faces' affinities 0.3 and 0.4 eV off on average, and up to 0.9 and 1.2; the surface energy is untested."}, "notes": ["Layers, chains or molecules can stay where the learned potential left them, with forces under the limit, so the outer atoms' moves are unsure.", "The cut isn't flat, but goes round some atoms.", "The cut breaks no bond between nearest neighbours.", "The slab is bare and stoichiometric. A learned potential (PET-OMat) chose its cut and starting positions, from which r²SCAN+rVV10 relaxed it, with its middle held. A reconstruction may have been missed.", "The values leave out spin–orbit coupling.", "The remaining notes are on the crystal's structure and ground state.", "In a wide-gap oxide of Ti, V, Nb, Ta, Mo or W, the gap in r²SCAN+rVV10 is typically 0 to 15% below the measured edge of absorption, by our tests."], "values": {"surface_energy_J_per_m2": 0.13, "ionisation_energy_eV": 10.58, "electron_affinity_eV": 6.43, "ionisation_energy_hse06_eV": 11.74, "electron_affinity_hse06_eV": 6.06, "gap_at_face_eV": 4.15, "tensile_surface_stress_averaged_over_directions_N_per_m": 0.0, "outer_atoms_move_out_from_slab_middle_A": {"F": -0.04}}, "structure": {"cell": {"a": 7.143, "b": 10.259, "c": 11.451, "beta": 126.07}, "sites": [["Mo", "4e", 0.0021, 0.1828, 0.1536], ["Sb", "4e", 0.4014, 0.0181, 0.6844], ["O", "4e", 0.2589, 0.7467, 0.4417], ["F", "4e", 0.0498, 0.5199, 0.3125], ["F", "4e", 0.0346, 0.1377, 0.0123], ["F", "4e", 0.1308, 0.2531, 0.3311], ["F", "4e", 0.1662, 0.1502, 0.6461], ["F", "4e", 0.1869, 0.6109, 0.145], ["F", "4e", 0.2806, 0.0227, 0.489], ["F", "4e", 0.3763, 0.1128, 0.2815], ["F", "4e", 0.3963, 0.6541, 0.7766], ["F", "4e", 0.4835, 0.5154, 0.6207]], "relaxed_in": "r²SCAN+rVV10", "starting_structure": "a measured one from the Crystallography Open Database", "slab": {"atoms": 144, "thickness_A": 27.8, "surface_cell": {"a": 7.14, "b": 10.26, "gamma": 90.0}}}, "ground_state": {"method": "r²SCAN+rVV10", "program": "dft", "energy_above_hull_meV_per_atom": 0, "magnetic_order": "none"}, "notes_on_the_results": {"notes": ["The remaining notes are on the crystal's structure and ground state.", "Its volume ends 9% smaller than in the measured structure from which it began. The calculation leaves out thermal and zero-point expansion."]}, "run_times": {"this_property": ["The learned potential PET-OMat, first guess at the structure, which DFT may not use (48 atoms): 16 s on 4 vCPUs (AMD EPYC).", "The learned potential PET-OMat, screening and relaxations of candidate slabs, 4 runs: from 5.7 min (at most 128 atoms, 1 face) to 19 min (at most 200 atoms, 7 faces) on 16 vCPUs (AMD EPYC), summing to 43 min.", "r²SCAN+rVV10 relaxation in a fixed cell, 6 runs (cell with vacuum): from 72 s (96 atoms, 4 k-points, 6 steps) to 4.9 min (144 atoms, 6 k-points, 9 steps) on 16 vCPUs (Intel Xeon), summing to 15 min.", "r²SCAN+rVV10 single point, 12 runs: from 14 s (48 atoms, 18 k-points) to 2.0 min (144 atoms, 6 k-points, cell with vacuum) on 16 vCPUs (Intel Xeon), summing to 10 min.", "r²SCAN+rVV10 single point with band energies, 5 runs: from 10 s (48 atoms, 12 k-points, bands at 1 k-point) to 4.7 min (144 atoms, 4 k-points, bands at 12 k-points, cell with vacuum) on 16 vCPUs (Intel Xeon), summing to 12 min.", "HSE06 single point with band energies (48 atoms, 12 k-points, bands at 1 k-point): 23 s on 32 vCPUs (Intel Xeon).", "HSE06 single point, 3 runs (96 atoms, 4 k-points, cell with vacuum): 4.3 to 5.8 min each on 16 vCPUs (Intel Xeon), summing to 15 min.", "Together these used 26 vCPU-hours.", "These runs were for 3 cuts of its faces together."]}}